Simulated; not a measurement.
{"material": "amorphous Ti₀.₇Ga₀.₃O₁.₈₅ on Ge", "family": "amorphous insulators on silicon, germanium and other cubic channels", "design": {"channel": "Ge", "host": "Ti", "guest": "Ga", "share": 0.3, "nitrogen": 0}, "what": "one cell of amorphous Ti₀.₇Ga₀.₃O₁.₈₅", "formula": "Ga12Ti28O74", "method": "Quenched from the melt with the learned potential PET-MAD, which also gave the vibrations, and relaxed with its cell in r²SCAN (our DFT code). The gap with vibrations is from one snapshot, so its difference from the gap at rest is noisy. A gap is at Γ. It passes over one filled level for every 20 anions, and up to as many empty ones that are spread over fewer than ten atoms. The number of empty levels that are passed over is 0 in r²SCAN, 0 in HSE06, and in dielectric-dependent PBE0 0 at rest and 2 in the snapshot. So those four gaps may not all end on the same level. With no empty level passed over in each, and the same filled ones, the gaps would be 3.42, 4.65, 5.23 and 4.62 eV. Our DFT code is version 0.2.0, and VASP is version 6.6.1, in our patched build r10. PET-MAD gives forces in two ways, as the gradient of its energy and by a quicker direct prediction, which needn't agree with it. This cell was quenched with the gradient, and the glasses in the method's own check against measurements with the direct forces. The optical permittivity is from r²SCAN in VASP.", "check_against_measurements": {"summary": "This method failed its check, against internal photoemission from one group on 12 channels and photoemission from seven groups on silicon. Between channels, a change in the insulator's conduction edge over the channel's valence edge was 0.68 eV off (root mean square), where 0.5 was allowed and predicting no change gives 0.70. A change of insulator was 0.69 eV off for electrons, against 0.64, and 0.87 for holes, against 0.92. Without silica, both were about twice as far off as predicting no change. Against internal photoemission, the conduction edges of insulators other than silica lay 0.5 eV too low on silicon, on average, and 0.5 eV too high on germanium. Barriers for holes were 0.7 eV too high on average, and Al₂O₃'s and HfO₂'s on silicon 0.9 to 2.3 eV too high. Nine of the alloy channels weren't compared, SiGe among them. The channel's gap, which the barrier for electrons subtracts, is unchecked, as are the density, the permittivity and the bonds.", "properties": {}}, "caveats": ["By our own rule, a cell is partly crystallised if its cations' strongest Bragg peak is over half a perfect crystal's. Glassy ones have 0.15 to 0.4 of it, and some lie between.", "The hybrid's gaps of these glasses can miss those of real films by about 2 eV either way. Silica's is 9.9 eV against a measured 8.9 (Afanas'ev and Stesmans, 2000)."], "quench_ps": 14.7, "partly_crystallised": false, "density_g_cm3": 3.716, "optical_permittivity_zz": 4.331, "gap_ev": {"r2scan": 3.422, "hse06": 4.65, "dielectric_dependent_pbe0": 5.232, "dielectric_dependent_pbe0_with_vibrations": 4.83}, "cations": {"Ga": {"anions_around": 4.583, "median_bond_angstrom": 1.875}, "Ti": {"anions_around": 5.071, "median_bond_angstrom": 1.909}}, "largest_force_left_ev_angstrom": 0.03, "structure_from_learned_potential": {"lattice_angstrom": [[11.484, 0.0, 0.0], [0.0, 11.484, 0.0], [0.0, 0.0, 11.484]], "sites_fractional": [["Ti", 0.1075, 0.4649, 0.7438], ["Ga", 0.7269, 0.9072, 0.8207], ["Ga", 0.0888, 0.106, 0.0884], ["Ga", 0.8529, 0.3397, 0.289], ["Ti", 0.7677, 0.4157, 0.0102], ["O", 0.1519, 0.0008, 0.4734], ["O", 0.9234, 0.7927, 0.4839], ["O", 0.9103, 0.2076, 0.9326], ["Ti", 0.1454, 0.6518, 0.1726], ["O", 0.154, 0.7517, 0.5368], ["O", 0.196, 0.9862, 0.1266], ["O", 0.5185, 0.4076, 0.4441], ["Ti", 0.4612, 0.9164, 0.3092], ["O", 0.1453, 0.4094, 0.8929], ["O", 0.9172, 0.0373, 0.4968], ["O", 0.5099, 0.1552, 0.729], ["O", 0.5666, 0.7493, 0.0488], ["O", 0.571, 0.2205, 0.2812], ["O", 0.9219, 0.439, 0.9285], ["Ga", 0.1365, 0.7422, 0.6977], ["O", 0.7197, 0.42, 0.3347], ["Ti", 0.9653, 0.4008, 0.5237], ["Ga", 0.5661, 0.3888, 0.2913], ["Ti", 0.3074, 0.0034, 0.5062], ["O", 0.782, 0.8756, 0.1125], ["O", 0.4891, 0.3638, 0.8792], ["Ti", 0.3387, 0.7155, 0.5346], ["O", 0.1267, 0.256, 0.0569], ["O", 0.0712, 0.6129, 0.7544], ["Ga", 0.6281, 0.8952, 0.0847], ["O", 0.4077, 0.4212, 0.6502], ["Ti", 0.6845, 0.1555, 0.6825], ["Ti", 0.8397, 0.9127, 0.5714], ["O", 0.8619, 0.9683, 0.8883], ["O", 0.934, 0.8859, 0.6885], ["O", 0.9705, 0.3898, 0.7017], ["O", 0.3425, 0.362, 0.0594], ["Ti", 0.6191, 0.6551, 0.9247], ["O", 0.7128, 0.7472, 0.828], ["Ti", 0.0666, 0.7768, 0.4003], ["O", 0.7337, 0.367, 0.8619], ["Ti", 0.5388, 0.0919, 0.8894], ["O", 0.104, 0.7646, 0.0678], ["Ti", 0.6109, 0.6978, 0.6619], ["Ti", 0.0269, 0.3959, 0.0363], ["O", 0.262, 0.3414, 0.3931], ["O", 0.0854, 0.1323, 0.2903], ["O", 0.4799, 0.1616, 0.0142], ["O", 0.8348, 0.2031, 0.694], ["Ti", 0.3195, 0.4317, 0.5092], ["Ti", 0.8701, 0.3045, 0.8092], ["O", 0.9304, 0.5562, 0.5037], ["O", 0.9394, 0.0725, 0.1337], ["O", 0.5841, 0.5718, 0.7738], ["O", 0.1185, 0.8494, 0.8196], ["O", 0.6384, 0.3374, 0.6493], ["Ti", 0.8148, 0.6645, 0.4739], ["O", 0.09, 0.5163, 0.1098], ["O", 0.5163, 0.8059, 0.755], ["O", 0.1816, 0.4454, 0.605], ["O", 0.6148, 0.9504, 0.9313], ["O", 0.0579, 0.652, 0.3098], ["O", 0.6696, 0.1551, 0.5134], ["O", 0.499, 0.4994, 0.1963], ["O", 0.278, 0.2128, 0.8212], ["O", 0.8827, 0.3698, 0.1296], ["O", 0.9982, 0.3772, 0.3505], ["O", 0.7177, 0.5627, 0.005], ["Ti", 0.4799, 0.4212, 0.0283], ["Ti", 0.176, 0.875, 0.985], ["Ti", 0.1766, 0.978, 0.287], ["O", 0.9891, 0.906, 0.2964], ["O", 0.6871, 0.1411, 0.8467], ["O", 0.3738, 0.8516, 0.4621], ["O", 0.4928, 0.6804, 0.5685], ["O", 0.087, 0.0176, 0.9473], ["O", 0.1954, 0.8244, 0.3056], ["Ga", 0.0487, 0.1004, 0.5603], ["Ti", 0.3533, 0.1193, 0.7227], ["Ti", 0.3746, 0.8551, 0.788], ["Ti", 0.4587, 0.6517, 0.152], ["O", 0.72, 0.985, 0.6761], ["O", 0.3016, 0.6455, 0.1591], ["O", 0.8164, 0.1863, 0.3152], ["O", 0.3014, 0.73, 0.6989], ["O", 0.551, 0.9896, 0.4103], ["O", 0.4738, 0.5755, 0.9867], ["O", 0.3143, 0.8218, 0.938], ["O", 0.7296, 0.7767, 0.5755], ["O", 0.3261, 0.0204, 0.3291], ["O", 0.0689, 0.0833, 0.7147], ["Ti", 0.5316, 0.418, 0.7412], ["Ga", 0.2496, 0.2982, 0.9491], ["Ga", 0.1227, 0.272, 0.3686], ["Ti", 0.8411, 0.0815, 0.0087], ["O", 0.7896, 0.7033, 0.3249], ["O", 0.6284, 0.3478, 0.0852], ["O", 0.6944, 0.564, 0.5516], ["O", 0.7159, 0.1125, 0.088], ["O", 0.4006, 0.01, 0.8457], ["O", 0.3331, 0.1475, 0.5618], ["O", 0.533, 0.98, 0.1802], ["Ga", 0.9196, 0.0611, 0.3177], ["Ga", 0.827, 0.8446, 0.2598], ["O", 0.316, 0.5797, 0.4564], ["O", 0.3112, 0.9578, 0.6644], ["Ga", 0.5845, 0.1874, 0.1268], ["Ti", 0.0124, 0.9749, 0.8068], ["Ti", 0.6648, 0.1027, 0.373], ["Ti", 0.6705, 0.4148, 0.5072], ["O", 0.7713, 0.9722, 0.3466], ["O", 0.0638, 0.25, 0.5184], ["O", 0.8252, 0.3496, 0.5126], ["O", 0.4852, 0.7612, 0.2631]]}, "structure_after_r2scan": {"lattice_angstrom": [[11.436, -0.025, 0.473], [-0.025, 11.519, 0.296], [0.473, 0.296, 11.428]], "sites_fractional": [["Ti", 0.0996, 0.4719, 0.7312], ["Ga", 0.7157, 0.9262, 0.8292], ["Ga", 0.0892, 0.1112, 0.094], ["Ga", 0.8513, 0.3281, 0.2874], ["Ti", 0.7538, 0.3806, 0.0077], ["O", 0.1921, 0.0362, 0.4657], ["O", 0.9347, 0.775, 0.4829], ["O", 0.9229, 0.1774, 0.9163], ["Ti", 0.1381, 0.6395, 0.1584], ["O", 0.1595, 0.7513, 0.5281], ["O", 0.2066, 0.0033, 0.1203], ["O", 0.5056, 0.3899, 0.4325], ["Ti", 0.4614, 0.9075, 0.3204], ["O", 0.1394, 0.4252, 0.8844], ["O", 0.9441, 0.0233, 0.4969], ["O", 0.4949, 0.1791, 0.7539], ["O", 0.5963, 0.7251, 0.0746], ["O", 0.5794, 0.1973, 0.2901], ["O", 0.9085, 0.4176, 0.9145], ["Ga", 0.1164, 0.7623, 0.6926], ["O", 0.7126, 0.4079, 0.3185], ["Ti", 0.9507, 0.3894, 0.5176], ["Ga", 0.5654, 0.3662, 0.2748], ["Ti", 0.3521, 0.0374, 0.5021], ["O", 0.7941, 0.8965, 0.1178], ["O", 0.4835, 0.384, 0.8827], ["Ti", 0.3394, 0.7179, 0.5355], ["O", 0.1131, 0.2636, 0.0497], ["O", 0.0625, 0.6189, 0.7417], ["Ga", 0.6374, 0.8761, 0.0963], ["O", 0.4126, 0.4462, 0.6448], ["Ti", 0.6711, 0.1863, 0.6838], ["Ti", 0.8674, 0.8913, 0.5826], ["O", 0.8609, 0.9566, 0.8883], ["O", 0.9806, 0.8657, 0.6899], ["O", 0.9705, 0.3844, 0.6895], ["O", 0.3254, 0.3672, 0.0621], ["Ti", 0.6209, 0.6475, 0.9314], ["O", 0.6966, 0.7614, 0.8377], ["Ti", 0.0797, 0.7764, 0.3927], ["O", 0.7281, 0.3122, 0.8738], ["Ti", 0.5096, 0.0727, 0.9], ["O", 0.1008, 0.7729, 0.0764], ["Ti", 0.6004, 0.7309, 0.6741], ["Ti", 0.0144, 0.3965, 0.0243], ["O", 0.2614, 0.3594, 0.3805], ["O", 0.0963, 0.1416, 0.2841], ["O", 0.475, 0.1469, 0.0292], ["O", 0.8278, 0.2004, 0.69], ["Ti", 0.3324, 0.4344, 0.4943], ["Ti", 0.8789, 0.2822, 0.8079], ["O", 0.9283, 0.5442, 0.4987], ["O", 0.9376, 0.0803, 0.1519], ["O", 0.579, 0.5922, 0.7722], ["O", 0.1424, 0.8651, 0.8275], ["O", 0.6325, 0.3503, 0.6526], ["Ti", 0.8156, 0.6544, 0.4692], ["O", 0.0656, 0.5178, 0.097], ["O", 0.5048, 0.8419, 0.7508], ["O", 0.1966, 0.4479, 0.6048], ["O", 0.5912, 0.9383, 0.9565], ["O", 0.0758, 0.6509, 0.3072], ["O", 0.6553, 0.1486, 0.533], ["O", 0.4863, 0.4938, 0.2037], ["O", 0.2621, 0.2314, 0.8186], ["O", 0.8706, 0.3509, 0.1222], ["O", 0.9935, 0.3755, 0.3368], ["O", 0.7075, 0.5284, 0.9833], ["Ti", 0.4692, 0.4221, 0.0355], ["Ti", 0.183, 0.8862, 0.9961], ["Ti", 0.206, 0.0042, 0.2899], ["O", 0.99, 0.9039, 0.2953], ["O", 0.6629, 0.0863, 0.8178], ["O", 0.3665, 0.8578, 0.4609], ["O", 0.4958, 0.7035, 0.5746], ["O", 0.0702, 0.0125, 0.9623], ["O", 0.2079, 0.8519, 0.3082], ["Ga", 0.0658, 0.1013, 0.5556], ["Ti", 0.3477, 0.1397, 0.7261], ["Ti", 0.352, 0.8634, 0.7858], ["Ti", 0.4533, 0.6434, 0.1599], ["O", 0.7503, 0.9518, 0.6688], ["O", 0.2947, 0.6395, 0.1584], ["O", 0.817, 0.1758, 0.3326], ["O", 0.2885, 0.7452, 0.6968], ["O", 0.5242, 0.9995, 0.4363], ["O", 0.4681, 0.5842, 0.9962], ["O", 0.3191, 0.8193, 0.9453], ["O", 0.7438, 0.7554, 0.5843], ["O", 0.3585, 0.0357, 0.3038], ["O", 0.0729, 0.0862, 0.7125], ["Ti", 0.5246, 0.4427, 0.7362], ["Ga", 0.2437, 0.3179, 0.9439], ["Ga", 0.1267, 0.2844, 0.3561], ["Ti", 0.8538, 0.0548, 0.025], ["O", 0.7989, 0.7054, 0.3207], ["O", 0.6019, 0.3342, 0.1011], ["O", 0.6801, 0.556, 0.5144], ["O", 0.725, 0.1283, 0.062], ["O", 0.3649, 0.02, 0.8572], ["O", 0.357, 0.1791, 0.5601], ["O", 0.5692, 0.9791, 0.2008], ["Ga", 0.9288, 0.0579, 0.3294], ["Ga", 0.8383, 0.8522, 0.2658], ["O", 0.3369, 0.5867, 0.4501], ["O", 0.3269, 0.9832, 0.6564], ["Ga", 0.5802, 0.1446, 0.1402], ["Ti", 0.0185, 0.9755, 0.8157], ["Ti", 0.6647, 0.0901, 0.3915], ["Ti", 0.6578, 0.4109, 0.4879], ["O", 0.7667, 0.9626, 0.3681], ["O", 0.0613, 0.2533, 0.5095], ["O", 0.8097, 0.3421, 0.4998], ["O", 0.4726, 0.7634, 0.2626]]}, "run_times": ["r²SCAN and HSE06 on the channel's crystal in our DFT code (8 atoms): 44 s on 16 vCPUs (Intel Xeon).", "melt and quench of the insulator on the channel with PET-MAD, 10 runs (238 atoms): 566 to 1,295 s each on 16 vCPUs (AMD EPYC, Intel Xeon).", "r²SCAN relaxation of the stack in our DFT code, 10 runs (238 atoms): 259 to 863 s each on 16 vCPUs (AMD EPYC, Intel Xeon).", "melt, quench and vibrations of the glass with PET-MAD, on its energy's gradient, 6 runs (114 atoms): 4,845 to 5,196 s each on 4 vCPUs (AMD EPYC).", "r²SCAN relaxation of the glass in our DFT code, 6 runs (114 atoms): 196 to 610 s each on 16 vCPUs (AMD EPYC).", "levels of the glass in our DFT code, once with HSE06 and twice with dielectric-dependent PBE0, 6 runs (114 atoms): 370 to 831 s each on 16 vCPUs (AMD EPYC, Intel Xeon)."]}